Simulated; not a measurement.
{"formula": "BaNiHfS3", "space_group": "P2_1/m", "property": "relaxed structure and formation energy", "method": {"name": "r²SCAN", "program": "dft", "known_error": "On magnetic metals in our tests, it missed measured formation enthalpies by 0.08 eV per atom and volumes by 2% on average. Its competing phases and elements may have used any of our builds. Put on one zero, their energies agreed within 0.13 meV per atom in nine of ten, but about one magnetic run in fifty ended in another state."}, "notes": ["A learned potential took the relaxation's first steps, and DFT finished it. No distortion of lower symmetry was looked for, except any that an order of spins or orbitals brings, so the crystal may be unstable against one.", "The values with spin–orbit coupling rest on a further run, with no atom moved and the spins started along c. All the others leave it out.", "The hull is built from a list of measured and predicted phases of these elements, in the same method. Most of those were relaxed by a learned potential and then loosely by DFT, which in a few left the potential's cell as it was.", "In our tests the cohesive energies of 22 transition metals missed by 0.4 eV per atom on average, and a compound carries its elements' errors in proportion.", "The states at the Fermi level are averaged over about 0.1 eV.", "A label such as S1 counts that element's sites, in the structure's order.", "Our list of phases has no other structure of this formula, so none was compared."], "caution": "Some of these results are doubtful; see the notes after them.", "values": {"formation_energy_eV_per_atom": -1.702, "energy_above_hull_meV_per_atom": 81, "cohesive_energy_eV_per_atom": 5.35, "band_gap_eV": 0.0, "states_at_fermi_level_per_eV_per_atom": 0.14, "unenhanced_sommerfeld_coefficient_mJ_per_K2_per_mol_of_atoms": 0.33, "density_g_per_cm3": 6.09, "volume_Å3_per_atom": 21.4, "magnetic_order": "ferromagnetic", "kind_of_order_is_decided_in_this_method": false, "net_moment_μB_per_formula_unit": 0.09, "formation_energy_with_spin_orbit_eV_per_atom": -1.7, "band_gap_with_spin_orbit_eV": 0.0, "states_at_fermi_level_with_spin_orbit_per_eV_per_atom": 0.14, "dimensions_of_bonding": 3, "is_polar": false, "nearest_neighbours_Å": {"Ni–S": 2.23, "Hf–S": 2.45, "Ba–S": 3.11}, "neighbours": {"Ba": "7 S at 3.11 to 3.24 Å", "Ni": "4 S (1 at 2.23, 2 at 2.30 and 1 at 2.37 Å), 2 Ni at 2.75 Å and 2 Hf at 2.86 Å [NiS₄ tetrahedron, angles 104 to 113°]", "Hf": "6 S at 2.45 to 2.68 Å and 2 Ni at 2.86 Å [HfS₆ octahedron, angles 81 to 98°]", "S1": "1 Ni at 2.23 Å, 2 Hf at 2.57 Å and 3 Ba (2 at 3.15 and 1 at 3.24 Å)", "S2": "3 Hf (2 at 2.63 and 1 at 2.68 Å) and 2 Ba at 3.14 Å", "S3": "3 Ni (2 at 2.30 and 1 at 2.37 Å), 1 Hf at 2.45 Å and 2 Ba at 3.11 Å"}, "shortest_distances_of_other_pairs_Å": {"Ba–Ni": 3.55, "Ba–Ba": 3.78, "Hf–Hf": 3.78}, "lowest_mixture_of_other_formulas": [{"formula": "BaHfS3", "space_group": "Pnma", "share_of_atoms": 0.833, "formation_energy_eV_per_atom": -2.14, "structure_is_from": "the Materials Project"}, {"formula": "Ni", "share_of_atoms": 0.167}], "energy_above_that_mixture_meV_per_atom": 81}, "structure": {"cell": {"a": 8.2, "b": 3.778, "c": 8.794, "beta": 109.51}, "sites": [["Ba", "2e", 0.2146, 0.25, 0.2555], ["Ni", "2e", 0.0933, 0.25, 0.6073], ["Hf", "2e", 0.6933, 0.25, 0.1707], ["S", "2e", 0.1115, 0.25, 0.8662], ["S", "2e", 0.5369, 0.25, 0.8498], ["S", "2e", 0.791, 0.25, 0.4656]], "relaxed_in": "r²SCAN", "before_relaxation": {"source": "a calculated one from the Alexandria database", "space_group": "P2_1/m", "cell": {"a": 8.208, "b": 3.796, "c": 8.859, "beta": 109.53}, "sites": [["Ba", "2e", 0.2138, 0.25, 0.2557], ["Ni", "2e", 0.0937, 0.25, 0.6056], ["Hf", "2e", 0.6924, 0.25, 0.1704], ["S", "2e", 0.1122, 0.25, 0.8658], ["S", "2e", 0.5377, 0.25, 0.8511], ["S", "2e", 0.7883, 0.25, 0.4648]]}}, "notes_on_the_results": {"notes": ["Through its 7 S, Ba shares faces with 2 Ba, edges with 2 Ba, 3 Ni and 4 Hf, and corners with 3 Ni and 6 Hf. Through its 4 S, Ni shares edges with 3 Ba, 2 Ni and 2 Hf, and corners with 3 Ba, 2 Ni (Ni–S–Ni 110°) and 1 Hf. Through its 6 S, Hf shares edges with 4 Ba, 2 Ni and 4 Hf, and corners with 6 Ba and 1 Ni.", "The formation energy is relative to bcc Ba, ferromagnetic fcc Ni, hcp Hf and orthorhombic S₈.", "The magnetic order is undecided, since a rougher run with opposed spins, which are slight within the atomic spheres, ended near or below parallel spins and wasn't followed up. DFT often gives a metal weak moments that the real one lacks, so this one's may not be real.", "It has no gap, as the valence and conduction bands overlap, by at least 0.37 eV.", "With spin–orbit coupling it has no gap, as the valence and conduction bands, of both spins together, overlap by at least 0.38 eV. Without it there is none, as they overlap by at least 0.37 eV. The two overlaps come from different k-points, so a change in them needn't all be the coupling's."]}, "run_times": {"relaxation_and_ground_state": ["The learned potential PET-OMat, first guess at the structure, which DFT may not use (12 atoms): 12 s on 4 vCPUs (AMD EPYC).", "r²SCAN single point, 2 runs (12 atoms): 39 s (120 k-points, light settings) and 47 s (36 k-points, spin-polarised) on 4 vCPUs (Intel Xeon).", "r²SCAN single point, 10 runs (spin-polarised): from 12 s (12 atoms, 120 k-points, light settings) to 64 s (24 atoms, 72 k-points, light settings) on 16 vCPUs, summing to 4.5 min.", "r²SCAN relaxation (12 atoms, 168 k-points, spin-polarised, 5 steps): 54 s on 16 vCPUs (Intel Xeon).", "r²SCAN single point with band energies, 3 runs (12 atoms, 350 k-points, spin-polarised): from 33 s (bands at 31 k-points) to 67 s (bands at 261 k-points) on 16 vCPUs (Intel Xeon), summing to 2.7 min.", "r²SCAN single point with density of states (12 atoms, 72 k-points, 576-point k-mesh for the density of states, spin-polarised): 24 s on 16 vCPUs (Intel Xeon).", "r²SCAN+SOC single point with density of states (12 atoms, 72 k-points, 576-point k-mesh for the density of states): 2.0 min on 16 vCPUs (Intel Xeon).", "r²SCAN+SOC single point with band energies (12 atoms, 72 k-points, bands at 19 k-points): 32 s on 16 vCPUs (Intel Xeon).", "Together these used 3.0 vCPU-hours."]}}